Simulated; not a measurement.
{"formula": "La3Mg5", "space_group": "Cmmm", "property": "plasma frequency and Fermi velocity", "method": {"name": "r²SCAN", "program": "The DFT code and BoltzTraP2 26.3.1", "known_error": "In our tests on 28 metals, its plasma frequencies missed the measured ones by 13% in the median and were mostly too high, most of all in the magnets Fe and FeSn, at 1.7 and 2.6 times the measured."}, "notes": ["BoltzTraP2 interpolated the bands from 1053 irreducible k-points. The sums over the Fermi surface are at 300 K, without spin–orbit coupling. The plasma frequency is Drude's, unscreened. All electrons are taken to have one mean free path λ, which isn't calculated. Correlations that make electrons heavier are left out."], "structure": {"cell": {"a": 7.998, "b": 11.059, "c": 5.371}, "sites": [["La", "2a", 0, 0, 0], ["La", "4j", 0, 0.2646, 0.5], ["Mg", "2b", 0.5, 0, 0], ["Mg", "4e", 0.25, 0.25, 0], ["Mg", "4h", 0.2585, 0, 0.5]], "relaxed_in": "r²SCAN", "starting_structure": "a calculated one from the Alexandria database"}, "values": {"plasma_frequency_eV": 2.5, "rms_fermi_velocity_1e5_m_per_s": 2.95, "resistivity_times_mean_free_path_1e-16_ohm_m2": 25.0, "lowest_plasma_frequency_eV": 2.05, "highest_plasma_frequency_eV": 3.1, "resistivity_times_mean_free_path_along_best_axis_1e-16_ohm_m2": 17.1, "resistivity_times_mean_free_path_along_worst_axis_1e-16_ohm_m2": 37.8}, "ground_state": {"method": "r²SCAN", "program": "dft", "energy_above_hull_meV_per_atom": 66, "magnetic_order": "none"}, "notes_on_the_results": {"notes": ["The plasma frequency is 3.10 eV along a, 2.24 along c and 2.05 along b, with a root mean square of 2.50. On their own k-mesh, these sums have 0.82 states per eV and atom at the Fermi level.", "The resistivity times λ is 17.1 × 10⁻¹⁶ Ω m² along a, 28.6 along c and 37.8 along b, with a harmonic mean of 25.0."]}, "run_times": {"this_property": ["r²SCAN single point with band energies (8 atoms, 192 k-points, bands at 58 k-points): 18 s on 4 vCPUs (AMD EPYC).", "r²SCAN single point with band energies, 6 runs (8 atoms, 192 k-points): from 10 s (bands at 150 k-points) to 25 s (bands at 1,053 k-points) on 16 vCPUs (AMD EPYC), summing to 1.8 min.", "BoltzTraP2, band interpolation and Boltzmann transport, 4 runs (8 atoms, 6 bands): from 2 s (58 irreducible k-points) to 6 s (1,053 irreducible k-points) on 4 vCPUs (AMD EPYC), summing to 14 s.", "Together these used 30 vCPU-minutes."]}}